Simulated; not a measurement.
{"formula": "SbO2", "space_group": "C2/c", "property": "point defect", "of": {"defect": "S on O's site", "site": ["O", "8f", 0.1924, 0.4483, 0.6761]}, "method": {"name": "r²SCAN supercell at one k-point, searched from several starting structures in PBEsol, corrected for its size, and set against HSE06's band edges", "program": "VASP 6.6.1, with our DFT code for the band edges and the permittivity, and pydefect 0.10.1 for the correction", "known_error": "This sort of defect wasn't checked systematically, but donors' levels deeper than 0.1 eV were 0.4 eV from measured ones on average, and anion vacancies' 0.6 eV, and localised holes were up to 0.8 eV too deep; formation energies were 0.5 eV off for Schottky and Frenkel pairs, nearly all in halides, and a like calculation of neutral oxygen vacancies was 0.8 eV off."}, "notes": ["The remaining notes are on the crystal's structure and ground state.", "The gap in r²SCAN is typically 20 to 30% too narrow, by our tests."], "caution": "Some of these results are doubtful; see the notes after them.", "structure": {"cell": {"a": 12.127, "b": 4.864, "c": 5.406, "beta": 104.21}, "sites": [["Sb", "4c", 0.25, 0.25, 0], ["Sb", "4e", 0, 0.2124, 0.25], ["O", "8f", 0.0938, 0.0876, 0.9657], ["O", "8f", 0.1924, 0.4483, 0.6761]], "relaxed_in": "r²SCAN", "starting_structure": "a measured one from the Crystallography Open Database"}, "values": {"host_band_gap_eV": 3.51, "stable_charges": [4, 3, 2, 1, 0, -2], "transition_levels": [{"charges": "+4/+3", "above_valence_band_eV": 0.19, "below_conduction_band_eV": 3.32}, {"charges": "+3/+2", "above_valence_band_eV": 0.3, "below_conduction_band_eV": 3.21}, {"charges": "+2/+1", "above_valence_band_eV": null, "below_conduction_band_eV": null}, {"charges": "+1/0", "above_valence_band_eV": 1.0, "below_conduction_band_eV": 2.51, "kind": "hole localised at the defect"}, {"charges": "0/-2", "above_valence_band_eV": 3.34, "below_conduction_band_eV": 0.17}], "formation_energy_with_fermi_level_at_valence_band_top_eV": {"+4": -0.06, "+3": 0.14, "+2": 0.43, "+1": 0.81, "0": 1.82, "-1": 5.73, "-2": 8.5}, "formation_energy_with_fermi_level_in_mid_gap_eV": 1.82, "growth_for_these_energies": {"favours_the_defect": "most", "chemical_potentials_from_elements_at_0_K_eV": {"S": -0.1, "O": -1.94}, "in_equilibrium_with": ["solid Sb₆O₇(SO₄)₂ from the Materials Project", "solid Sb₂OS₂ from the Materials Project"]}, "unpaired_electrons": {"+4": 0, "+3": 1, "+2": 2, "+1": 1, "0": 0, "-2": 0}, "capture_of_a_carrier": {"charge_before": 1, "captures": "electron", "zero_phonon_line_eV": 2.51, "relaxation_energy_eV": 0.64, "mean_phonon_energy_meV": 57, "huang_rhys_factor": 11.3, "classical_barrier_to_nonradiative_capture_eV": 1.35, "emission_peak_if_radiative_eV": 1.86, "emission_width_at_300_K_eV": 0.5}}, "ground_state": {"method": "r²SCAN", "program": "our DFT code", "energy_above_hull_meV_per_atom": 0, "magnetic_order": "none"}, "notes_on_the_results": {"notes": ["Charges from +4 to −2 were calculated, in a supercell of 72 atoms whose images lie 10.2 Å apart. There, at one mean-value k-point, away from Γ, VASP relaxed 25 defect structures with PBEsol, and then, with r²SCAN, the best at each charge that the defect held. A relaxation stops, often at its first step in the second functional, once it is predicted to gain under 4 meV more in the first or 8 meV in the second, and that gain is counted. One that runs out of steps may have up to 50 meV left. The size correction (after Kumagai and Oba) uses a static permittivity of 12 to 31 by axis. Of two sites it is on the one that is lowest at a charge of 0, by 0.57 eV in PBEsol. Its other charges were started only there, and on another site its levels may differ.", "Aligned by the mean electrostatic potential, HSE06's valence-band top lies 0.49 eV below r²SCAN's, and its conduction-band bottom 0.28 eV above r²SCAN's, whose gap is 2.73 eV with the supercell's settings. These values leave out spin–orbit coupling, which hardly changes the ground state's gap. Unless it is said below, a deep level stays put while those edges move, so its depth changes by that edge's shift.", "The level (+2/+1) isn't settled, since if the localised hole comes out too deep, it comes out too near the valence band. The crossing (+2/0) doesn't depend on that, and lies 0.69 eV above the valence-band top. At the level (+1/0) the hole is localised on and around one S (one with 4 Sb neighbours). Its energy is taken from the orbital that it empties, in the distorted cell with that orbital filled, since r²SCAN would spread it out, and moves with the valence-band top from r²SCAN to HSE06. The level (0/−2) takes more than one electron at once (negative U), and there the charge −1 lies 0.57 eV higher.", "At a charge of 0, it has 3 Sb at 2.34 to 2.74 Å and 4 O at 2.79 to 2.84 Å, where O had 2 Sb at 1.97 Å and 4 O at 2.67 to 2.97 Å, and lies 0.4 Å off the site. At a charge of +2, with two unpaired electrons and 51% of the atoms' spin on one S and two Sb, it has 4 Sb at 2.46 to 2.74 Å and 5 O at 2.68 to 2.90 Å, where O had 2 Sb at 1.97 Å and 5 O at 2.67 to 2.97 Å, and lies 0.6 Å off the site. At a charge of −2, it has 3 Sb at 2.38 to 2.80 Å and 2 O at 2.84 Å, where O had 2 Sb at 1.97 Å and 2 O at 2.75 to 2.81 Å, and lies 0.5 Å off the site. At a charge of +3, with one unpaired electron and 56% of the atoms' spin on one Sb, one O and one S, it has 4 Sb at 2.51 to 2.72 Å and 5 O at 2.62 to 2.96 Å, where O had 2 Sb at 1.97 Å and 5 O at 2.67 to 2.97 Å, and lies 0.9 Å off the site. At a charge of +4, it has 4 Sb at 2.50 to 2.71 Å and 5 O at 2.63 to 2.97 Å, where O had 2 Sb at 1.97 Å and 5 O at 2.67 to 2.97 Å, and lies 1.0 Å off the site. At a charge of +1 the defect has the localised hole. 37% of its orbital is on one S, with 24% on one Sb and 14% in all on two O, up to 4.7 Å away. The S's 4 bonds to Sb, of 2.34 to 2.94 Å, change by between −0.14 and +0.07 Å. The S moves 0.18 Å relative to those neighbours.", "At a charge of +1 the defect can capture an electron from the conduction-band bottom, which frees 2.51 eV. The atoms then move, by 2.1 amu^½ Å in mass-weighted distance, and give 0.64 eV to phonons, so the emission peaks at 1.86 eV. Of that relaxation, 0.28 eV is the correction for the cell's size, mostly for the ions' polarisation beyond it. The motion and its forces are only those within the cell. By the forces that set off that motion, the phonons' mean energy is 57 meV, and so the Huang–Rhys factor is 11. That makes the band 0.45 eV wide at half its height in the cold, and 0.50 eV at 300 K. The two states' parabolas cross 1.3 eV up, which is the classical barrier to capture without light. Any error in HSE06's gap passes into these energies. Stiff modes rule the phonons' mean energy, so the Huang–Rhys factor is a lower bound. In our tests in GaN, this method's emission peaks were 0.15 to 0.9 eV too low.", "That near the valence-band top, and at so high a charge, (+4/+3) and (+3/+2) may not lie in the gap at all, given the error of the correction for the cell's size. That near the conduction-band bottom, and at so high a charge, (0/−2) may not lie in the gap at all, given the error of the correction for the cell's size.", "By this method a hole also traps itself in the perfect crystal, by 0.31 eV, so no more than the rest of its depth binds it to the defect.", "These numbers aren't settled, and are only for information. Counted from the valence-band top, the runs put the level (+2/+1) at 0.38 eV.", "O₂ is taken as no richer than at 1000 K and 1 bar, and all else is at 0 K. With the Fermi level less than 0.01 eV above the valence-band top its energy is below zero, so it would form until it had pushed the Fermi level back.", "The size correction reaches 2.0 eV, so the energy at a charge of +4 is less sure. The level (+4/+3) lies inside r²SCAN's own valence band, and would leave the gap if it moved with that edge to HSE06's. The level (+3/+2) lies inside r²SCAN's own valence band, and would leave the gap if it moved with that edge to HSE06's. The level (0/−2) lies inside r²SCAN's own conduction band, and would leave the gap if it moved with that edge to HSE06's. By this method, the last hole at a charge of +4 and +3 is bound hardly more deeply, if at all, than one that traps itself in the perfect crystal, which gains 0.31 eV with its self-interaction avoided. So it may belong or pass to the host, and those charges may not be stable. The charges +3 and +2 are stable by 0.05 eV at most, which is within this method's error, so they may not all be stable. Each charge's spin was chosen at a k-point that splits degenerate levels, and in PBEsol unless another came close there, so a higher one may be the true one. An electron that might trap itself beside it wasn't sought. Only the nearest neighbours are listed, so longer bonds may be left out. HSE06 often makes so wide a gap too narrow, by a few tenths of an eV or, in the widest, by over 2 eV, so levels may lie further from one edge or both than is given, and one just inside the true gap may be missed. The edges' error also passes into the formation energies of charged states, and of those with a shallow or localised carrier."]}, "run_times": {"this_property": ["Our DFT code, r²SCAN single point (12 atoms, 60 k-points): 4 s on 4 vCPUs (AMD EPYC).", "Our DFT code, HSE06 single point with band energies (12 atoms, 60 k-points, bands at 3 k-points): 2.5 min on 16 vCPUs (Intel Xeon).", "Our DFT code, r²SCAN single point with band energies (12 atoms, 120 k-points, bands at 4 k-points): 8 s on 4 vCPUs (AMD EPYC).", "Our DFT code, r²SCAN DFPT Γ-point phonons, permittivity and Born charges with their ground state (12 atoms, 100 k-points, further k-points of its own for the field's response): 26 s on 16 vCPUs (AMD EPYC).", "pydefect, finite-size charge corrections, 42 runs: 1 to 5 s each on 4 vCPUs (AMD EPYC), summing to 99 s.", "Its runs, timed or not, include those on the perfect crystal, and any on an element, but not those behind its hull of competing phases."]}}